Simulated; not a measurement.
{"formula": "Cs2RbOsO4", "space_group": "C2", "property": "effective masses", "method": {"name": "r²SCAN without spin–orbit coupling or phonons, as the bare bands' conductivity masses, averaged over each edge's carriers at 300 K", "program": "The DFT code and BoltzTraP2 26.3.1", "known_error": "We have no test on magnets or on bands as narrow as its holes', whose masses depend strongly on the functional, and whose real carriers often hop as small polarons."}, "notes": ["A carrier's mass is the harmonic mean over directions.", "The distance to the next band is the least at one k-point, among the states within 0.1 eV of the edge.", "A density-of-states mass is that of one band with both spins which would hold as many carriers.", "Spin–orbit coupling on its heavy atoms can change the masses markedly.", "The moments are held in their order, which a real crystal may have lost at 300 K. Another order, even of nearly the same energy, can halve or double a heavy mass.", "Coordinates of k are in the reciprocal axes of the conventional cell.", "The remaining notes are on the crystal's structure and ground state.", "The magnetic orders were compared without spin–orbit coupling, which is strong on Os, and can change which is lowest.", "r²SCAN can choose the wrong magnetic order, or give one to a crystal that really has none."], "caution": "Some of these results are doubtful; see the notes after them.", "structure": {"cell": {"a": 9.339, "b": 7.857, "c": 6.731, "beta": 133.71}, "sites": [["Cs", "2a", 0, 0, 0], ["Cs", "2b", 0, 0.7409, 0.5], ["Rb", "2a", 0, 0.499, 0], ["Os", "2b", 0, 0.2522, 0.5], ["O", "4c", 0.1783, 0.2961, 0.4808], ["O", "4c", 0.2017, 0.2302, 0.8844]], "relaxed_in": "r²SCAN", "starting_structure": "a calculated one from the Alexandria database"}, "values": {"electron_mass_mₑ": 2.3, "electron_masses_by_direction_mₑ": {"at 5° from a": 1.4, "at 5° from the normal to the ab plane": 2.9, "along b": 3.8}, "electron_density_of_states_mass_mₑ": 1.4, "effective_density_of_conduction_states_at_300_K_per_cm3": 4.1e+19, "conduction_bottom_at": "zone-boundary point k = (0, 1, 0)", "distance_to_the_next_conduction_band_of_its_spin_eV": 0.12, "distance_to_the_conduction_bottom_of_the_other_spin_eV": 0.25, "hole_mass_mₑ": 20, "hole_masses_by_direction_mₑ": {"at 12° from a": 12, "along b": 23, "at 12° from the normal to the ab plane": 36}, "hole_density_of_states_mass_mₑ": 9.0, "effective_density_of_valence_states_at_300_K_per_cm3": 6.8e+20, "valence_top_at": "Γ", "distance_to_the_next_valence_band_of_its_spin_eV": 1.65, "distance_to_the_valence_top_of_the_other_spin_eV": 1.47}, "ground_state": {"method": "r²SCAN", "program": "dft", "energy_above_hull_meV_per_atom": 6, "magnetic_order": "ferromagnetic", "kind_of_order_is_decided_in_this_method": false}, "notes_on_the_results": {"notes": ["The gap of these bands, 0.51 eV, is well under HSE06's, 1.71, but HSE06 can overstate the gaps of such compounds, so either may be the nearer.", "The real crystal may be a metal, without these band edges.", "The remaining notes are on the crystal's structure and ground state.", "The crystal's relaxation began in space group I-4 with 8 atoms in the primitive cell, and didn't keep that symmetry.", "The magnetic order is undecided, since the lowest states are too close to rank with confidence.", "Without a U, the gap in r²SCAN of a compound with moments on an open d shell can be several times too narrow."]}, "run_times": {"this_property": ["r²SCAN single point with band energies, 5 runs (8 atoms, 200 k-points, spin-polarised): from 8 s (bands at 109 k-points) to 51 s (bands at 320 k-points) on 16 vCPUs, summing to 2.2 min.", "BoltzTraP2, band interpolation and Boltzmann transport (8 atoms, 5 bands, 456 irreducible k-points): 8 s on 4 vCPUs (AMD EPYC).", "Together these used 35 vCPU-minutes."]}}